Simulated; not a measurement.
{"formula": "Ca3Y2Si3O12", "space_group": "Ia-3d", "property": "Bader charges", "method": {"name": "r²SCAN, with Bader's analysis of the density", "program": "our DFT code", "known_error": "In our tests on over 100 crystals, our DFT code's and VASP's mean charges of an element differed by 0.01 e in the median, and by about 0.3 e at most, in perchlorates, where our DFT code's match a calculation with all the electrons."}, "notes": ["A Bader charge is not an oxidation state: in a salt it's usually smaller, and in an alloy it also counts how the atoms share the space.", "Our own script averages the atoms' charges, and gives any maximum of the density on a bond between two like atoms of a non-metal or metalloid to those atoms.", "The remaining notes are on the crystal's structure and ground state.", "The gap in r²SCAN is typically 20 to 30% too narrow, by our tests."], "structure": {"cell": {"a": 12.546}, "sites": [["Ca", "24c", 0.125, 0, 0.25], ["Y", "16a", 0, 0, 0], ["Si", "24d", 0.375, 0, 0.25], ["O", "96h", 0.0415, 0.0543, 0.6642]], "relaxed_in": "r²SCAN", "starting_structure": "a calculated one from the Materials Project"}, "values": {"mean_charges_e": {"Ca": 1.63, "Y": 2.26, "Si": 3.3, "O": -1.61}, "mean_basin_volumes_Å3": {"Ca": 11.8, "Y": 11.9, "Si": 2.9, "O": 14.9}}, "ground_state": {"method": "r²SCAN", "program": "our DFT code", "energy_above_hull_meV_per_atom": 19, "magnetic_order": "none"}, "run_times": {"this_property": ["Our DFT code, r²SCAN single point with Bader charges (80 atoms, 4×4×4 k-mesh): 44 s on 16 vCPUs (Intel Xeon)."]}}